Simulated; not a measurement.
{"material": "amorphous Ge₁₂Se₅₄S₃₄", "family": "selector and phase-change alloys", "design": {"base": "Se", "second": "S", "second_percent": 34, "third": "Ge", "third_percent": 12, "fourth": null, "fourth_percent": 0}, "nominal_atomic_percent": {"Ge": 12.0, "S": 34.0, "Se": 54.0}, "method": "One cell of this glass, which learned potentials quenched from the melt and DFT then relaxed. One cell's values scatter about the glass's. The melts were cooled under a load, which was chosen to bring six trial glasses near their measured densities. So fast a quench leaves more disorder than a real glass has, and the composition may really crystallise or unmix. VASP then calculated the cells in r²SCAN+rVV10 at one k-point, without spin. A cell counts as relaxed if no force is over 0.15 eV/Å. A learned potential proposes how the ions follow a strain or a field, and directions in which it slides are pinned. That can leave one cell's modulus a fifth too high. The moduli are Voigt's averages, an upper bound. Neighbours are counted within 0.4 Å of the sum of their covalent radii but not across four-membered rings, and their means are over the atoms. The mean bond length averages each kind of bond's median. The formation energy is from the elements' crystals and molecules, whose runs had their own cutoff and k-meshes, with no correction. The electrons' responses are plain r²SCAN's. The spectrum is of independent electrons on a finer mesh, with the empty bands raised by HSE06's shift. Tauc's line is fitted where α is 100,000 to 400,000 per cm. The index is at 1550 nm, from that spectrum alone. The index leaves out the defects' absorption, below the Tauc gap or under 0.25 eV in r²SCAN. A nearly gapless cell's index can be a fifth from the others'.", "check_against_measurements": {"summary": "Against measurements on chalcogenide films and glasses, this method's mean error, and its root-mean-square error in a change, were: density 3% low and 4% (32 cases, and 1 with no value); Young's modulus 14% low and 20% (32 cases); index 7% high and 11% (18 cases); dielectric constant κ 4% high and 24% (8 cases, and 2 with no value); Tauc gap 22% low and 29% (27 cases). Over amorphous materials of all sorts, they were 1% high and 2% for 50 bond lengths, and 1% high and 13% for 53 coordination numbers. Between like materials the Tauc gap did no better than predicting no change. There were too few cases to judge dielectric constant κ. No formation energy or thermal conductivity was compared.", "properties": {"density": {"bar": "met", "least_change_taken_as_resolved": "10%"}, "Young's modulus": {"bar": "missed, with an error in a change of 20%, against a bar of 13% and 44% for predicting no change", "least_change_taken_as_resolved": "22%"}, "refractive index": {"bar": "missed, with an error in a change of 11%, against a bar of 3.5% and 22% for predicting no change", "least_change_taken_as_resolved": "13%"}, "mean bond length": {"bar": "missed, with an error in a change of 2.7% among films, against a bar of 2% and 22% for predicting no change", "least_change_taken_as_resolved": "4%"}, "mean coordination number": {"bar": "missed, with an error in a change of 13% (15% among films), against a bar of 10% and 69% for predicting no change", "least_change_taken_as_resolved": "17%"}}, "failed": {"Tauc gap, between like materials": "an error in a change of 29%, against a bar of 9% and 24% for predicting no change"}}, "atoms_in_the_cell": {"Ge": 12, "S": 34, "Se": 54}, "density_g_per_cm3": 3.575, "youngs_modulus_gpa": 12.198, "mean_coordination": 2.24, "mean_bond_length_angstrom": 2.283, "formation_energy_ev_per_atom": -0.018, "static_dielectric_constant": 6.881, "refractive_index": 2.372, "tauc_gap_ev": 1.8, "bulk_modulus_gpa": 9.926, "shear_modulus_gpa": 4.709, "electronic_dielectric_constant": 5.752, "hse06_gap_between_levels_at_gamma_ev": 2.104, "failures": [], "structure_from_the_learned_potential": {"cubic_cell_side_angstrom": 14.299, "positions_angstrom": {"Ge": [[12.441, 2.324, 12.656], [2.251, 6.124, 8.683], [12.683, 1.413, 6.404], [5.594, 7.891, 13.215], [11.471, 2.455, 3.27], [0.541, 3.092, 4.245], [10.338, 13.84, 4.776], [3.553, 3.73, 10.582], [9.992, 3.355, 0.393], [4.487, 11.066, 13.483], [2.158, 11.207, 4.707], [12.131, 10.81, 11.548]], "S": [[11.777, 10.436, 6.707], [9.797, 8.74, 2.429], [6.874, 2.97, 2.296], [2.795, 11.335, 9.344], [10.27, 10.809, 14.234], [7.521, 5.971, 4.104], [11.705, 8.397, 6.844], [11.284, 1.517, 0.083], [13.704, 4.911, 0.356], [10.576, 4.265, 2.322], [12.495, 13.802, 5.26], [0.509, 12.776, 7.318], [9.19, 0.367, 6.542], [13.466, 0.616, 11.618], [3.039, 12.609, 12.735], [10.015, 0.782, 2.951], [2.984, 9.548, 5.989], [9.99, 12.553, 0.939], [13.611, 11.272, 2.238], [10.294, 7.641, 5.587], [12.477, 11.955, 9.663], [1.823, 6.256, 4.234], [7.304, 6.578, 12.608], [7.839, 10.473, 7.203], [10.737, 3.099, 11.424], [2.741, 3.09, 3.76], [3.847, 11.876, 3.34], [6.038, 12.145, 0.44], [14.036, 6.851, 14.151], [13.392, 5.354, 7.67], [1.59, 4.709, 10.292], [1.713, 13.168, 5.695], [5.34, 10.628, 4.022], [14.239, 3.605, 13.146]], "Se": [[13.652, 11.986, 13.017], [8.396, 12.125, 2.419], [7.616, 3.101, 0.226], [11.8, 1.173, 8.578], [5.783, 14.224, 14.127], [12.265, 4.952, 9.49], [7.205, 5.488, 6.241], [5.6, 9.806, 11.798], [0.302, 7.215, 7.861], [9.723, 11.61, 4.289], [8.086, 2.03, 5.618], [5.736, 8.696, 1.155], [0.241, 10.511, 0.274], [2.857, 3.888, 1.75], [5.099, 0.444, 10.266], [4.864, 3.867, 8.572], [1.694, 13.219, 9.134], [7.728, 8.561, 8.312], [4.22, 8.757, 4.316], [13.678, 1.9, 2.559], [7.993, 2.414, 9.118], [11.448, 3.236, 5.487], [5.096, 0.61, 6.878], [3.33, 4.796, 7.035], [2.51, 6.324, 2.192], [10.719, 11.373, 8.433], [3.795, 7.645, 9.634], [0.29, 10.005, 3.712], [10.485, 4.782, 12.845], [13.847, 1.654, 9.729], [9.841, 11.22, 12.09], [3.508, 9.477, 0.668], [5.977, 4.919, 2.882], [3.635, 6.487, 13.22], [10.073, 5.361, 8.407], [6.053, 7.29, 7.255], [2.332, 13.302, 0.379], [3.97, 0.667, 1.077], [3.34, 1.478, 11.391], [12.514, 8.456, 11.221], [1.076, 9.951, 9.783], [4.925, 12.605, 7.173], [11.324, 7.68, 3.562], [8.585, 7.274, 1.291], [2.142, 8.414, 11.154], [6.792, 11.972, 8.47], [12.12, 7.776, 13.437], [8.302, 4.75, 9.719], [14.088, 5.387, 4.315], [0.645, 2.076, 6.412], [8.753, 8.09, 13.298], [6.149, 0.989, 4.814], [7.206, 1.255, 10.988], [4.652, 4.474, 12.59]]}}, "structure_relaxed_by_dft": {"cubic_cell_side_angstrom": 14.247, "positions_angstrom": {"Ge": [[12.457, 2.293, 12.623], [2.251, 6.119, 8.637], [12.663, 1.376, 6.399], [5.583, 7.847, 13.154], [11.407, 2.444, 3.289], [0.548, 3.092, 4.25], [10.305, 13.766, 4.749], [3.53, 3.695, 10.506], [9.991, 3.361, 0.369], [4.44, 11.032, 13.407], [2.103, 11.188, 4.734], [12.068, 10.689, 11.518]], "S": [[11.738, 10.429, 6.672], [9.716, 8.783, 2.485], [6.891, 2.923, 2.26], [2.781, 11.334, 9.366], [10.27, 10.729, 14.201], [7.525, 5.945, 4.054], [11.736, 8.381, 6.795], [11.27, 1.501, 0.104], [13.709, 4.907, 0.432], [10.517, 4.26, 2.332], [12.474, 13.723, 5.216], [0.448, 12.779, 7.322], [9.145, 0.336, 6.517], [13.546, 0.609, 11.585], [2.948, 12.554, 12.648], [9.954, 0.768, 2.932], [2.904, 9.521, 6.021], [9.89, 12.497, 0.903], [13.474, 11.149, 2.22], [10.35, 7.561, 5.547], [12.418, 11.893, 9.648], [1.837, 6.218, 4.273], [7.367, 6.604, 12.576], [7.817, 10.435, 7.089], [10.767, 3.047, 11.349], [2.751, 3.028, 3.735], [3.792, 11.845, 3.343], [5.984, 12.124, 0.429], [13.964, 6.858, 14.185], [13.379, 5.371, 7.544], [1.567, 4.692, 10.249], [1.673, 13.163, 5.71], [5.273, 10.588, 4.046], [14.223, 3.622, 13.137]], "Se": [[13.577, 11.886, 12.976], [8.338, 12.063, 2.417], [7.619, 3.11, 0.188], [11.796, 1.144, 8.582], [5.639, 14.196, 14.032], [12.293, 4.891, 9.373], [7.272, 5.472, 6.203], [5.569, 9.774, 11.723], [0.324, 7.244, 7.806], [9.729, 11.522, 4.24], [8.041, 1.999, 5.6], [5.661, 8.679, 1.143], [0.208, 10.397, 0.279], [2.819, 3.894, 1.744], [5.147, 0.481, 10.21], [4.827, 3.812, 8.488], [1.657, 13.203, 9.134], [7.716, 8.533, 8.211], [4.138, 8.736, 4.319], [13.613, 1.895, 2.575], [7.917, 2.504, 9.082], [11.392, 3.2, 5.518], [4.994, 0.59, 6.782], [3.285, 4.79, 6.959], [2.638, 6.299, 2.256], [10.669, 11.347, 8.392], [3.808, 7.628, 9.593], [0.244, 9.971, 3.736], [10.562, 4.76, 12.752], [13.84, 1.701, 9.701], [9.76, 11.064, 12.059], [3.44, 9.464, 0.648], [5.996, 4.857, 2.86], [3.639, 6.424, 13.192], [10.069, 5.508, 8.471], [6.047, 7.214, 7.205], [2.22, 13.211, 0.344], [3.849, 0.664, 1.058], [3.357, 1.455, 11.363], [12.414, 8.335, 11.219], [1.069, 9.936, 9.773], [4.835, 12.542, 7.123], [11.304, 7.682, 3.517], [8.555, 7.296, 1.332], [2.146, 8.379, 11.11], [6.749, 11.905, 8.356], [11.998, 7.685, 13.457], [8.333, 4.806, 9.773], [14.038, 5.38, 4.217], [0.66, 2.113, 6.44], [8.718, 8.191, 13.304], [6.11, 0.971, 4.749], [7.25, 1.279, 10.96], [4.687, 4.445, 12.497]]}}, "run_times": ["melt and quench on a learned NEP in LAMMPS, and an anneal on PET-MAD-S 1.6, 6 runs (100 atoms): 804 to 1,977 s each on 4 vCPUs (AMD EPYC, Intel Xeon).", "r²SCAN+rVV10 relaxation in VASP, 6 runs (100 atoms): 494 to 1,966 s each on 16 vCPUs (AMD EPYC).", "r²SCAN response to a field in VASP, 4 runs (100 atoms): 2,122 to 2,776 s each on 16 vCPUs (AMD EPYC).", "r²SCAN+rVV10 force constants in VASP, 4 runs (100 atoms): 624 to 1,417 s each on 16 vCPUs (AMD EPYC).", "r²SCAN+rVV10 elastic constants in VASP, 6 runs (100 atoms): 657 to 1,841 s each on 16 vCPUs (AMD EPYC, Intel Xeon).", "HSE06 levels in VASP, 4 runs (100 atoms): 170 to 257 s each on 16 vCPUs (AMD EPYC).", "r²SCAN optical spectrum in VASP, 4 runs (100 atoms): 468 to 1,363 s each on 16 vCPUs (AMD EPYC, Intel Xeon)."]}